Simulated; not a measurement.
{"formula": "Gd4OsBr4", "space_group": "C2/c", "property": "band gap", "method": {"name": "HSE06, without phonons or spin–orbit coupling, but for the values that name the coupling", "program": "dft", "known_error": "In our tests on 13 compounds of Ru, Rh or Os without moments, to which it gave under 2.3 eV, HSE06's gap was always wider than the measured one, by 0.35 eV on average."}, "notes": ["That is with the moments along c, and is only an estimate, since a magnet's band edges may be other states in the two methods.", "Coordinates of k are in the reciprocal axes of the conventional cell.", "The remaining notes are on the crystal's structure and ground state.", "r²SCAN+rVV10 can choose the wrong magnetic order, or give one to a crystal that really has none."], "values": {"band_gap_eV": 0.82, "gap_type": "direct", "valence_top_at": "zone-boundary point k = (0.5, 0.5, 0)", "conduction_bottom_at": "zone-boundary point k = (0.5, 0.5, 0)", "least_direct_gap_eV": 0.82, "band_gap_with_spin_orbit_eV": 0.78}, "structure": {"cell": {"a": 12.713, "b": 12.593, "c": 6.531, "beta": 91}, "sites": [["Gd", "8f", 0.0779, 0.1757, 0.4917], ["Gd", "8f", 0.1741, 0.078, 0.008], ["Os", "4e", 0, 0.9962, 0.25], ["Br", "8f", 0.1153, 0.3033, 0.0801], ["Br", "8f", 0.1965, 0.3893, 0.5828]], "relaxed_in": "r²SCAN+rVV10", "starting_structure": "a guess, made by putting other elements into another crystal's structure, and relaxing or resizing it with learned potentials"}, "ground_state": {"method": "r²SCAN+rVV10", "program": "dft", "energy_above_hull_meV_per_atom": 0, "band_gap_eV": 0.39, "band_gap_with_spin_orbit_eV": 0.35, "magnetic_order": "antiferromagnetic"}, "notes_on_the_results": {"notes": ["The valence bands are as high at the zone-boundary point k = (1, 0, 0), to within 0.01 eV.", "The gap with spin–orbit coupling is HSE06's, less the 0.04 eV that the coupling takes from the gap in r²SCAN+rVV10 on this structure.", "The coupling changes the ground state's gap by at most a third, and on average narrows its direct gaps by under a third of the least one, so the bands are taken not to be inverted by it."]}, "run_times": {"this_property": ["HSE06 single point with band energies (18 atoms, 16 k-points, bands at 2 k-points, spin-polarised): 1.8 min on 16 vCPUs (Intel Xeon).", "HSE06 single point with band energies (18 atoms, 16 k-points, bands at 2 k-points, spin-polarised): 2.8 min on 32 vCPUs (Intel Xeon).", "PBEsol+U single point, 2 runs (18 atoms, 9 k-points, spin-polarised): 20 to 34 s each on 4 vCPUs.", "PBEsol+U search for the lowest filling of the orbitals (18 atoms, 9 k-points, spin-polarised, light settings): 27 s on 4 vCPUs (AMD EPYC).", "Together these used 2.1 vCPU-hours."]}}